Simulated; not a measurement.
{"formula": "SrCaSn", "space_group": "Pnma", "property": "quasiparticle band gap", "method": {"name": "G₀W₀ from r²SCAN, without phonons or spin–orbit coupling, but for the values that name the coupling", "program": "dft", "known_error": "In our tests on 16 semiconductors with heavy atoms, none an oxide, G₀W₀ from r²SCAN missed the measured band gap by 0.2 eV on average without spin–orbit coupling, and by 0.13 with it."}, "notes": ["For the gap with spin–orbit coupling, each band edge is moved as the coupling moves it in r²SCAN.", "The DFT code gives the quasiparticle levels, and our own scripts extrapolate them in plane waves and k-points and interpolate them onto a denser mesh of k-points."], "structure": {"cell": {"a": 8.455, "b": 5.17, "c": 9.609}, "sites": [["Sr", "4c", 0.0211, 0.25, 0.1821], ["Ca", "4c", 0.1488, 0.25, 0.5714], ["Sn", "4c", 0.2652, 0.25, 0.8916]], "relaxed_in": "r²SCAN", "starting_structure": "a measured one from the Crystallography Open Database"}, "values": {"band_gap_eV": 0.84, "gap_type": "direct", "valence_top_at": "Γ", "conduction_bottom_at": "Γ", "least_direct_gap_eV": 0.84, "numerical_error_eV": 0.06, "quasiparticle_weight_at_valence_top": 0.73, "quasiparticle_weight_at_conduction_bottom": 0.74, "gap_between_the_same_states_in_r²SCAN_eV": 0.6, "gap_between_the_same_states_with_bare_exchange_eV": 4.4, "band_gap_with_spin_orbit_eV": 0.8, "least_direct_gap_with_spin_orbit_eV": 0.8}, "ground_state": {"method": "r²SCAN", "program": "dft", "energy_above_hull_meV_per_atom": 0, "band_gap_eV": 0.6, "band_gap_with_spin_orbit_eV": 0.56, "magnetic_order": "none"}, "notes_on_the_results": {"notes": ["On 32 k-points, with the screening and the empty bands cut off at 100 eV, G₀W₀'s gap is an unconverged 0.77 eV. Extrapolating the mesh, from 16 and 32 points, changes that by +0.01 eV. Extrapolating the basis, by runs with harder PAW files and cutoffs of up to 260 eV on a coarser mesh, and by a remainder that is fitted to higher cutoffs in small cells, changes it by +0.06 eV. The numerical error is about ±0.06 eV, mostly from the basis."]}, "run_times": {"this_property": ["G₀W₀@r²SCAN quasiparticle energies with their ground state, 2 runs (12 atoms, 1,022 bands, 100 eV screening cutoff): 59 s (32 k-points) and 2.0 min (16 k-points) on 16 vCPUs.", "G₀W₀@r²SCAN quasiparticle energies with their ground state, 3 runs (12 atoms, 2 k-points): from 17 s (1,022 bands, 100 eV screening cutoff) to 72 s (2,105 bands, 165 eV screening cutoff) on 4 vCPUs (AMD EPYC), summing to 1.9 min.", "G₀W₀@r²SCAN quasiparticle energies with their ground state (12 atoms, 2 k-points, 4,082 bands, 260 eV screening cutoff): 79 s on 60 vCPUs (AMD EPYC).", "r²SCAN single point with band energies, 2 runs (12 atoms, 60 k-points): 11 s (bands at 2 k-points) and 12 s (bands at 7 k-points) on 4 vCPUs (Intel Xeon 6975P-C).", "r²SCAN+SOC single point with band energies (12 atoms, 54 k-points, with a search for the band edges over many further k-points): 16 s on 16 vCPUs (AMD EPYC).", "Together these used 2.3 vCPU-hours."]}}